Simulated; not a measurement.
{"molecule": "SiMe(NEt2)", "what": "How (diethylamido)(methyl)silicon ionises, takes up an electron and breaks into ions, in the gas", "formula": "C5H13NSi", "ligands": {"Me": "methyl", "NEt2": "diethylamido"}, "about": "Each species is calculated as one molecule in vacuum, in its lowest form found. Molecules are chosen to fill series, and some have never been made.", "series": ["The ions of MMe(NEt2), in the gas", "The ions of Si(NEt2)X, in the gas", "The ions of SiMeX, in the gas", "The ions of SiMeₙ(NEt2), in the gas", "The ions of SiMe₂₋ₙ(NEt2)ₙ, in the gas", "Ions by the loss of Me from MMe(NEt2), in the gas", "Ions by the loss of X from Si(NEt2)X, in the gas", "Ions by the loss of Me from SiMeX, in the gas", "Ions by the loss of Me from SiMeₙ(NEt2), in the gas", "Ions by the loss of NEt2 from MMe(NEt2), in the gas", "Ions by the loss of NEt2 from Si(NEt2)X, in the gas", "Ions by the loss of X from SiMeX, in the gas", "Ions by the loss of NEt2 from SiMeₙ(NEt2), in the gas"], "method": {"program": "PySCF 2.15.1, with density fitting. Our own code converges most of its orbitals, by direct minimisation, moves the atoms, and does some of its sums in a faster order.", "structures": "Relaxed in ωB97X-D3(BJ) and def2-TZVP (def2-SVP on C and H past 12 atoms), with core potentials beyond Kr, and with diffuse s and p functions for an anion. Differences of its forces gave the harmonic vibrations. Hirshfeld's charges and spins rest on spherical, spin-restricted Hartree–Fock atoms in their ground configurations, with fractional fillings.", "search": "A neutral's shapes, conformers and spins were searched with the learned potential OrbMol-v2, and then with DFT. Each ion was relaxed in its likely spins, first in def2-SVP, from the neutral's structure, from forms that the potential proposed and, with up to 8 atoms, from stretched and bent ones. It's the lowest form that any start reached, even if its bonds changed. Other isomers weren't searched for, and may lie lower.", "energies": "Differences of single points on those structures, with all electrons and scalar relativity (X2C), in x2c-TZVPPall with diffuse s, p and d functions (on H, x2c-TZVPall with a diffuse s). Each electronic state is the lowest found in ωB97X-D3(BJ), and the other methods start from it. Open shells are unrestricted, and so is a singlet where that was found to lower it. The main method is ωB97M-V, whose VV10 term is added after convergence, and B2GP-PLYP is a double hybrid. Each species has the spin that is lowest in ωB97M-V, unless all three other functionals put another lower. PBE0, and r²SCAN more so, tend to spread a hole or an extra electron too widely, which makes such ions too stable. An anion counts only if it holds its electron, in ωB97M-V and at its own structure, since the energy of one that doesn't depends on the basis.", "CCSD(T)": "On BHandHLYP's determinant of the same state, in x2c-QZVPPall with diffuse s to f functions (on H, x2c-TZVPPall with diffuse s and p). The empty orbitals are cut to the natural ones with fillings over about 10⁻⁴, and MP2 adds the rest. The valence is correlated, with the outer core of groups 1 to 12 and the filled d shell of groups 13 and 14. It isn't extrapolated to a complete basis.", "shared_terms": "Every method's value includes the same spin–orbit shift, from two-component X2C with Boettger's screening, in a split-valence basis, with 30% exact and 70% non-collinear Slater exchange, whose spin part is scaled where a transition metal's spin would otherwise change. In tests that scaling itself lowered a state by up to 0.14 eV (2% of an ionisation energy), and which states had it isn't recorded. The shift can also miss much of a degenerate level's lowering, which matters most in small radicals of heavy metals. Adiabatic values and thresholds are for 0 K, with the same unscaled zero-point energies. Vertical ones have none. An affinity is positive where the anion lies below the neutral.", "neutrals_whose_search_was_refined_in_PBE0-D3(BJ)_in_dft": ["CH3", "SiMe", "NEt2"]}, "checks_against_measurements": ["On 58 measured vertical ionisation energies of main-group molecules (all closed-shell, and mostly halides, hydrides and organics), ωB97M-V is off by a mean of 0.14 eV (1.3%), which passes the limit of 3% that was set beforehand, as do its trends. It had no case like this one, so this counts as unchecked.", "On 34 measured adiabatic ionisation energies of main-group molecules (mostly small hydrides, halides and alkyls, and none of Ga, In, Sn or Zn), ωB97M-V is off by a mean of 0.16 eV (1.6%), which passes the limit of 3% that was set beforehand, as do its trends. It had no case like this one, so this counts as unchecked.", "On 16 measured thresholds of dissociative ionisation (of halomethanes, three hydrides and three carbonyls), ωB97M-V is off by a mean of 0.25 eV (2.1%), which passes the limit of 3% that was set beforehand, as do its trends. It had no case like this one, so this counts as unchecked.", "Vertical affinities and the other thresholds have no check of their own."], "check_of_the_search": "120 of these molecules, of up to 25 atoms, were drawn at random and calculated again from other starts, with twice the search. Of 63 main-group ones, 59 kept their ionisation energies and adiabatic affinity within 0.05 eV (about 0.5% of an ionisation energy), and in 1 a value changed by over 0.2 eV or only one search found the ion. Of 57 with a transition metal, 54 kept their ionisation energies and adiabatic affinity within 0.05 eV (about 0.5% of an ionisation energy), and in none a value changed by over 0.2 eV or only one search found the ion.", "check_in_a_second_code": "Psi4 1.11 repeated ωB97M-V's single points for 56 small molecules drawn at random, from its own first guess and with no search for the electronic state. Of 99 adiabatic ionisation energies and affinities, 88 agree within 0.02 eV (about 0.2% of an ionisation energy, or 1% of an affinity), and 9 differ by over 0.1 eV. In 8 of those Psi4's total energies are the higher, as they would be if it stopped in a higher state. The median difference is 0.3 meV. ", "doubts": ["Some of these results are doubtful; see the notes after them."], "ionisation": {"vertical_ionisation_energy": {"eV": {"ωB97M-V": 7.9, "PBE0-D3(BJ)": 7.69, "r²SCAN-D4": 7.58, "B2GP-PLYP-D3(BJ)": 7.75, "CCSD(T)": 7.9}, "agreement": "They agree on its sign, and span 0.32 eV (4% of ωB97M-V's).", "of_which_eV": {"spin–orbit": 0.0}}, "adiabatic_ionisation_energy": {"eV": {"ωB97M-V": 7.43, "PBE0-D3(BJ)": 7.2, "r²SCAN-D4": 7.1, "B2GP-PLYP-D3(BJ)": 7.28, "CCSD(T)": 7.46}, "agreement": "They agree on its sign, and span 0.36 eV (5% of ωB97M-V's).", "of_which_eV": {"zero-point": 0.01, "spin–orbit": 0.0}}, "the_ion's_relaxation_from_the_neutral's_structure_in_ωB97M-V_eV": -0.47, "the_orbital_that_is_emptied_in_ωB97M-V": {"percent_on": {"Si 3p": 47, "Si 3s": 28, "C 2p": 14, "H 1s": 4}, "rms_radius_Å": 1.7, "without_that_electron_it_is_a": "doublet"}}, "attachment": {"notes": ["At the neutral's structure, SiMe(NEt2)⁻ isn't bound in these calculations, so no vertical affinity is given.", "The lowest form found of SiMe(NEt2)⁻ doesn't hold its electron in ωB97M-V."]}, "breaking": {"a_threshold_is": "The least energy that an electron has to bring, for two parts at rest in their lowest forms. An ion can appear later than that, since no barrier or rate of breaking is calculated, and attachment happens only at the molecule's resonances, which aren't calculated either. A negative threshold means that the step gives out energy. To break a bond into neutrals or an ion pair, an electron usually has to excite the molecule first, which can take several eV more than the energy given. Only the breaks that are listed were calculated, and another, such as one within a ligand or the loss of H2 or HX, may need less.", "breaks": [{"parts": [{"species": "Si(NEt2)", "name": "(diethylamido)silicon", "spins": {"Si(NEt2)": "doublet", "Si(NEt2)⁺": "singlet", "Si(NEt2)⁻": "triplet"}, "in_ωB97M-V_eV": {"adiabatic ionisation energy": 5.89, "adiabatic electron affinity": 0.07}}, {"species": "CH3", "name": "methyl radical", "spins": {"CH3": "doublet", "CH3⁺": "singlet", "CH3⁻": "singlet"}, "in_ωB97M-V_eV": {"adiabatic ionisation energy": 9.74, "adiabatic electron affinity": 0.05}}], "thresholds": [{"bond dissociation energy at 0 K": "SiMe(NEt2) → Si(NEt2) + CH3", "eV": {"ωB97M-V": 3.16, "PBE0-D3(BJ)": 2.97, "r²SCAN-D4": 2.81, "B2GP-PLYP-D3(BJ)": 2.99, "CCSD(T)": 3.07}, "agreement": "They agree on its sign, and span 0.35 eV (11% of ωB97M-V's).", "of_which_eV": {"zero-point": -0.19, "spin–orbit": 0.0}}, {"dissociative ionisation": "e⁻ + SiMe(NEt2) → Si(NEt2)⁺ + CH3 + 2 e⁻", "eV": {"ωB97M-V": 9.05, "PBE0-D3(BJ)": 9.1, "r²SCAN-D4": 9.0, "B2GP-PLYP-D3(BJ)": 9.04, "CCSD(T)": 9.18}, "agreement": "They agree on its sign, and span 0.18 eV (2% of ωB97M-V's).", "of_which_eV": {"zero-point": -0.21, "spin–orbit": 0.0}, "dissociation_energy_of_SiMe(NEt2)⁺_into_these_in_ωB97M-V_eV": 1.62}, {"dissociative ionisation": "e⁻ + SiMe(NEt2) → Si(NEt2) + CH3⁺ + 2 e⁻", "eV": {"ωB97M-V": 12.89, "PBE0-D3(BJ)": 12.96, "r²SCAN-D4": 12.96, "B2GP-PLYP-D3(BJ)": 12.76, "CCSD(T)": 12.88}, "agreement": "They agree on its sign, and span 0.20 eV (2% of ωB97M-V's).", "of_which_eV": {"zero-point": -0.15, "spin–orbit": 0.0}, "dissociation_energy_of_SiMe(NEt2)⁺_into_these_in_ωB97M-V_eV": 5.46}, {"dissociative attachment": "e⁻ + SiMe(NEt2) → Si(NEt2)⁻ + CH3", "eV": {"ωB97M-V": 3.09, "PBE0-D3(BJ)": 2.73, "r²SCAN-D4": 2.51, "B2GP-PLYP-D3(BJ)": 2.91, "CCSD(T)": 2.92}, "agreement": "They agree on its sign, and span 0.58 eV (19% of ωB97M-V's).", "of_which_eV": {"zero-point": -0.26, "spin–orbit": 0.0}}, {"dissociative attachment": "e⁻ + SiMe(NEt2) → Si(NEt2) + CH3⁻", "eV": {"ωB97M-V": 3.11, "PBE0-D3(BJ)": 3.05, "r²SCAN-D4": 2.94, "B2GP-PLYP-D3(BJ)": 3.04, "CCSD(T)": 3.02}, "agreement": "They agree on its sign, and span 0.17 eV (5% of ωB97M-V's).", "of_which_eV": {"zero-point": -0.22, "spin–orbit": 0.0}}, {"ion pair": "e⁻ + SiMe(NEt2) → Si(NEt2)⁺ + CH3⁻ + e⁻", "eV": {"ωB97M-V": 8.99, "PBE0-D3(BJ)": 9.17, "r²SCAN-D4": 9.13, "B2GP-PLYP-D3(BJ)": 9.08, "CCSD(T)": 9.12}, "agreement": "They agree on its sign, and span 0.18 eV (2% of ωB97M-V's).", "of_which_eV": {"zero-point": -0.24, "spin–orbit": 0.0}}]}, {"parts": [{"species": "SiMe", "name": "methylsilicon", "spins": {"SiMe": "doublet", "SiMe⁺": "singlet", "SiMe⁻": "triplet"}, "in_ωB97M-V_eV": {"adiabatic ionisation energy": 6.79, "adiabatic electron affinity": 0.7}}, {"species": "NEt2", "name": "diethylaminyl radical", "spins": {"NEt2": "doublet", "NEt2⁺": "singlet", "NEt2⁻": "singlet"}, "in_ωB97M-V_eV": {"adiabatic ionisation energy, to NEt2⁺ (rearranged)": 5.09, "adiabatic electron affinity": 0.66}, "notes": ["NEt2⁺ has 1 stretched or broken C–H bond (1.97 Å) and 1 new N–H contact at a bonding distance (1.02 Å).", "In the search's def2-SVP, the lowest form with the neutral's bonds is a triplet 3.6 eV higher, which may not be a minimum."]}], "thresholds": [{"bond dissociation energy at 0 K": "SiMe(NEt2) → SiMe + NEt2", "eV": {"ωB97M-V": 4.01, "PBE0-D3(BJ)": 3.82, "r²SCAN-D4": 3.72, "B2GP-PLYP-D3(BJ)": 3.99, "CCSD(T)": 4.04}, "agreement": "They agree on its sign, and span 0.32 eV (8% of ωB97M-V's).", "of_which_eV": {"zero-point": -0.21, "spin–orbit": 0.0}}, {"dissociative ionisation": "e⁻ + SiMe(NEt2) → SiMe⁺ + NEt2 + 2 e⁻", "eV": {"ωB97M-V": 10.8, "PBE0-D3(BJ)": 10.91, "r²SCAN-D4": 10.89, "B2GP-PLYP-D3(BJ)": 10.94, "CCSD(T)": 11.06}, "agreement": "They agree on its sign, and span 0.26 eV (2% of ωB97M-V's).", "of_which_eV": {"zero-point": -0.23, "spin–orbit": 0.0}, "dissociation_energy_of_SiMe(NEt2)⁺_into_these_in_ωB97M-V_eV": 3.36}, {"dissociative ionisation": "e⁻ + SiMe(NEt2) → SiMe + NEt2⁺ (rearranged) + 2 e⁻", "eV": {"ωB97M-V": 9.1, "PBE0-D3(BJ)": 8.98, "r²SCAN-D4": 8.98, "B2GP-PLYP-D3(BJ)": 9.05, "CCSD(T)": 9.16}, "agreement": "They agree on its sign, and span 0.18 eV (2% of ωB97M-V's).", "of_which_eV": {"zero-point": -0.09, "spin–orbit": 0.0}, "dissociation_energy_of_SiMe(NEt2)⁺_into_these_in_ωB97M-V_eV": 1.67}, {"dissociative attachment": "e⁻ + SiMe(NEt2) → SiMe⁻ + NEt2", "eV": {"ωB97M-V": 3.31, "PBE0-D3(BJ)": 2.92, "r²SCAN-D4": 2.72, "B2GP-PLYP-D3(BJ)": 3.24, "CCSD(T)": 3.21}, "agreement": "They agree on its sign, and span 0.59 eV (18% of ωB97M-V's).", "of_which_eV": {"zero-point": -0.21, "spin–orbit": 0.0}}, {"dissociative attachment": "e⁻ + SiMe(NEt2) → SiMe + NEt2⁻", "eV": {"ωB97M-V": 3.35, "PBE0-D3(BJ)": 3.24, "r²SCAN-D4": 3.12, "B2GP-PLYP-D3(BJ)": 3.32, "CCSD(T)": 3.31}, "agreement": "They agree on its sign, and span 0.23 eV (7% of ωB97M-V's).", "of_which_eV": {"zero-point": -0.29, "spin–orbit": 0.0}}, {"ion pair": "e⁻ + SiMe(NEt2) → SiMe⁻ + NEt2⁺ (rearranged) + e⁻", "eV": {"ωB97M-V": 8.4, "PBE0-D3(BJ)": 8.08, "r²SCAN-D4": 7.98, "B2GP-PLYP-D3(BJ)": 8.3, "CCSD(T)": 8.32}, "agreement": "They agree on its sign, and span 0.42 eV (5% of ωB97M-V's).", "of_which_eV": {"zero-point": -0.08, "spin–orbit": 0.0}}]}], "notes": ["In ωB97M-V the lowest dissociative ionisation here is e⁻ + SiMe(NEt2) → Si(NEt2)⁺ + CH3 + 2 e⁻, at 9.05 eV. Another is lower in PBE0-D3(BJ), r²SCAN-D4 and CCSD(T).", "In ωB97M-V the lowest dissociative attachment here is e⁻ + SiMe(NEt2) → Si(NEt2)⁻ + CH3, at 3.09 eV. It's the lowest in the other methods too."]}, "structures": [{"species": "SiMe(NEt2)", "spin": "singlet", "spins_relaxed": ["singlet", "triplet"], "starts_relaxed": {"by the learned potential": 38, "by DFT": 5}, "in_ωB97X-D3(BJ)": {"parts": [{"part": "Si", "count": 1, "Hirshfeld_charge_e": 0.15}, {"part": "Me", "count": 1, "distances_Å": {"Si–C": 1.906}, "Hirshfeld_charge_e": -0.12}, {"part": "NEt2", "count": 1, "distances_Å": {"Si–N": 1.713}, "Hirshfeld_charge_e": -0.04}], "angles_degrees": {"C–Si–N": [102]}, "zero_point_energy_eV": 4.831, "atoms_Å": "Si 0.000 0.000 0.000; C -1.555 1.099 0.077; H -1.539 1.818 0.914; H -2.467 0.485 0.184; H -1.652 1.671 -0.859; C -0.371 0.694 3.612; C -0.884 -0.410 2.689; N 0.024 -0.678 1.573; C 1.100 -1.623 1.892; C 0.645 -3.080 1.893; H -1.058 0.848 4.460; H -0.278 1.644 3.065; H 0.621 0.444 4.022; H -1.034 -1.339 3.265; H -1.871 -0.135 2.294; H 1.543 -1.358 2.869; H 1.897 -1.492 1.142; H 0.275 -3.362 0.896; H -0.164 -3.257 2.619; H 1.481 -3.748 2.155"}}, {"species": "SiMe(NEt2)⁺", "spin": "doublet", "⟨S²⟩_in_ωB97M-V": 0.75, "starts_relaxed": {"by the learned potential": 28, "by DFT": 3}, "in_ωB97X-D3(BJ)": {"parts": [{"part": "Si", "count": 1, "Hirshfeld_charge_e": 0.59, "Hirshfeld_spin": 0.73}, {"part": "Me", "count": 1, "distances_Å": {"Si–C": 1.855}, "Hirshfeld_charge_e": 0.11, "Hirshfeld_spin": 0.17}, {"part": "NEt2", "count": 1, "distances_Å": {"Si–N": 1.649}, "Hirshfeld_charge_e": 0.29, "Hirshfeld_spin": 0.11}], "angles_degrees": {"C–Si–N": [119]}, "zero_point_energy_eV": 4.838, "atoms_Å": "Si 0.000 0.000 0.000; C 1.818 0.363 -0.056; H 2.238 0.102 -1.037; H 1.970 1.438 0.138; H 2.320 -0.233 0.725; C -2.864 -0.506 0.196; C -2.322 0.196 1.428; N -0.872 0.450 1.325; C -0.254 1.150 2.479; C -0.545 2.645 2.484; H -2.384 -1.489 0.043; H -2.733 0.106 -0.713; H -3.943 -0.690 0.307; H -2.830 1.160 1.579; H -2.489 -0.413 2.331; H 0.831 0.969 2.457; H -0.635 0.663 3.390; H -0.068 3.110 3.360; H -0.145 3.131 1.580; H -1.622 2.855 2.543"}}], "notes_on_the_results": {"doubts": ["The singlet of Si(NEt2)⁻ lies too close to its triplet to be sure of its spin."]}, "run_times": ["search over shapes, conformers and spins, with the learned potential OrbMol-v2, 2 runs (16 to 20 atoms): 39 to 81 s each on 4 vCPUs (AMD EPYC, Intel Xeon).", "ωB97X-D3(BJ) relaxations of a neutral species, with its vibrations, and its single points in four functionals and with spin–orbit coupling, and its ions at that structure, its Hartree–Fock orbitals and its dipole in small fields, in PySCF, 2 runs (16 to 20 atoms): 666 to 810 s each on 8 vCPUs (AMD EPYC, Intel Xeon).", "CCSD(T) in a quadruple-zeta basis, in PySCF, 8 runs (16 to 20 atoms): 265 to 5,182 s each on 16 vCPUs (AMD EPYC, Intel Xeon).", "search over the ions' shapes, conformers and spins, with the learned potential OrbMol-v2, 5 runs (4 to 20 atoms): 19 to 168 s each on 4 vCPUs (AMD EPYC).", "ωB97X-D3(BJ) relaxations of a cation, with its vibrations, and its single points in four functionals and with spin–orbit coupling, in PySCF, 2 runs (16 to 20 atoms): 257 to 968 s each on 8 vCPUs (AMD EPYC).", "ωB97X-D3(BJ) relaxations of an anion, in PySCF (20 atoms): 1,389 s on 8 vCPUs (AMD EPYC).", "ωB97X-D3(BJ) relaxations of an anion, with its vibrations, and its single points in four functionals and with spin–orbit coupling, in PySCF (16 atoms): 721 s on 8 vCPUs (AMD EPYC).", "ωB97X-D3(BJ) relaxations of a neutral species, with its vibrations, and its single points in four functionals and with spin–orbit coupling, and its ions at that structure, its Hartree–Fock orbitals and its dipole in small fields, in PySCF, 3 runs (4 to 15 atoms): 35 to 705 s each on 4 vCPUs (AMD EPYC).", "CCSD(T) in a quadruple-zeta basis, in PySCF, 6 runs (4 to 5 atoms): 9 to 40 s each on 4 vCPUs (AMD EPYC).", "ωB97X-D3(BJ) relaxations of a cation, with its vibrations, and its single points in four functionals and with spin–orbit coupling, in PySCF, 3 runs (4 to 15 atoms): 17 to 371 s each on 4 vCPUs (AMD EPYC).", "ωB97X-D3(BJ) relaxations of an anion, with its vibrations, and its single points in four functionals and with spin–orbit coupling, in PySCF, 3 runs (4 to 15 atoms): 29 to 432 s each on 4 vCPUs (AMD EPYC).", "CCSD(T) in a quadruple-zeta basis, in PySCF, 6 runs (15 atoms): 184 to 854 s each on 8 vCPUs (AMD EPYC, Intel Xeon)."]}